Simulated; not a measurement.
{"formula": "SiP2", "space_group": "Pa-3", "property": "Raman spectrum", "method": {"name": "harmonic modes at Γ, from force constants by perturbation theory in r²SCAN", "program": "The DFT code, with our own scripts for the modes and their symmetries", "known_error": "In our tests on 8 metals, half of 23 measured Raman lines were met within 2.1%, but three were 13 to 15% off."}, "notes": ["Only a few kinds of bond are examined in naming a mode's motion, so it may also stretch others.", "The lines' areas aren't calculated.", "The k-points can move a metal's low modes far: in our tests a denser mesh raised one by half in one metal, and made a large imaginary one real in another.", "The remaining notes are on the crystal's structure and ground state.", "A real form can lie above another if it is made at high pressure or temperature. DFT can also misrank two forms, as r²SCAN puts rutile above anatase, and hcp Co above bcc."], "caution": "Some of these results are doubtful; see the notes after them.", "values": {"lines_allowed_by_symmetry": 5, "strongest_line_cm-1": null, "strongest_line_percent_of_area": null, "strongest_line_efficiency_1e-9_per_cm_per_sr": null, "total_efficiency_1e-9_per_cm_per_sr": null, "lines": [{"frequency_cm-1": 316, "symmetry": "Tg", "kinetic_energy_and_motion": "P 100%"}, {"frequency_cm-1": 337, "symmetry": "Tg", "kinetic_energy_and_motion": "P 100%"}, {"frequency_cm-1": 354, "symmetry": "Eg", "kinetic_energy_and_motion": "P 100%"}, {"frequency_cm-1": 470, "symmetry": "Ag", "kinetic_energy_and_motion": "P 100%; stretches P–P"}, {"frequency_cm-1": 489, "symmetry": "Tg", "kinetic_energy_and_motion": "P 100%; stretches P–P"}], "optical_modes_by_where_symmetry_allows_them": {"Raman": "Ag + Eg + 3Tg", "infrared": "5Tu", "neither Raman nor infrared": "2Au + 2Eu"}}, "structure": {"cell": {"a": 5.725}, "sites": [["Si", "4a", 0, 0, 0], ["P", "8c", 0.3914, 0.3914, 0.3914]], "relaxed_in": "r²SCAN", "starting_structure": "a measured one from the Crystallography Open Database"}, "ground_state": {"method": "r²SCAN", "program": "dft", "energy_above_hull_meV_per_atom": 14, "magnetic_order": "none"}, "notes_on_the_results": {"notes": ["In r²SCAN the crystal has no gap, so any laser would be in resonance.", "A separate calculation of its harmonic spectrum, by frozen waves, found no imaginary mode at its own wavevectors.", "The remaining notes are on the crystal's structure and ground state.", "The crystal lies 14 meV per atom above another structure of this formula, one from the Materials Project in space group Pbam, whose strongest bonds, judged by their lengths, form layers."]}, "run_times": {"this_property": ["r²SCAN DFPT Γ-point phonons with their ground state (12 atoms, 432 k-points): 1.9 min on 16 vCPUs (AMD EPYC)."]}}